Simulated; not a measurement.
{"material": "ZrO2 with Ge on 6.25% of the cation sites, as a (001) film at -3% biaxial strain", "wanted": "its permittivity, stiffness and piezoelectric constants", "series": ["Fluorite oxides with 2 Ge on cation sites, in a cell of 32 formula units, as a (001) film at -3% strain: the host changes", "ZrO2 with 2 X on cation sites, in a cell of 32 formula units, as a (001) film at -3% strain: the element X changes", "ZrO2 with 2 Ge on cation sites, in a cell of 32 formula units, as a (001) film: the strain changes"], "method": "Plane-wave PAW DFT in our DFT code, at 0 K, in a neutral periodic cell of 32 formula units, Zr30Ge2O64, with a smooth cutoff centred at 570 eV (510 in HSE06). Structures were searched with the learned potential PET-MAD, and relaxed on the forces of r²SCAN+rVV10. The cations are in one fixed quasi-random arrangement. The search for the tetragonal phase leans against forms in which Hf and Zr lose their eighth bond, so such a form can lie lower. The film is a bulk cell with no surfaces, whose plane is held at this strain from the same composition's stress-free polar phase (positive is tensile). It can stretch and shear out of that plane. The other phases are clamped to that plane, each in the lowest of the orientations that fit it best. One that wasn't found may last in an orientation that fits less well. Values in r²SCAN, PBEsol and LDA are each relaxed again in that functional, on its own lattice. Gaps are between the last filled and the first empty level on four k-points that include Γ, after a search for lower electronic states, and HSE06's are on the r²SCAN+rVV10 structures. Optical permittivities and Born charges are by perturbation theory, on k-points that our DFT code refines. The ions' harmonic response, the stiffness and the Berry phases are by finite differences on the k-point (¼, ¼, ¼).", "definitions": "Permittivities are relative and at fixed strain, stiffnesses are at fixed field, and piezoelectric constants are the proper ones. All are those of one domain, with no part from moving walls, hopping defects or a change of phase. Axes 1, 2 and 3 are x, y and z, which lie along or near each cell's a, b and c. In the polar phase a is the long axis, and c points along the polarisation as counted from the fluorite structure. The tetragonal phase has a cell like the fluorite's, and its fourfold axis is that of its largest shift, which is usually a. d33f is along the normal of the film, with the plane across it clamped. A mean is a third of the trace. Stiffnesses are the slopes of the stress in the strained state, and C13 is that of σ3. The effective polar frequency is that at which one vibration with all the Born charges' strength would give the ions' part of the permittivity. The shifts are means along axis 3, for a field or a strain along it, and linearity is tested only there. Coordinations are Hoppe's effective ones.", "known_errors": ["Mean errors of r²SCAN+rVV10 against measurements at room temperature, with marks that were set beforehand: monoclinic and polar fluorites' static permittivity, 17% on 4 values (mark 25%); bulk yttria-stabilised zirconia's static permittivity, 21% on 4 values (mark 20%) and 44% on 1 change with doping, which misses; doped tetragonal and cubic films' static permittivity, 41% on 6 values (mark 25%), which misses; yttria-stabilised zirconia's optical permittivity, 9% on 1 value (mark 10%).", "For HfO2 and its alloys alone, the sizes were off by these amounts: static permittivity −31 to +145% (8 values).", "For ZrO2 and its alloys alone, the sizes were off by these amounts: static permittivity −11 to +27% (6 values); optical permittivity +9% (1 value).", "Laboratories differ by up to about half on these permittivities. Stiffnesses, piezoelectric constants, strained films and uncompensated vacancies weren't checked against measurements.", "Against denser k-meshes, in one or two doped cells, the semilocal permittivities, stiffnesses and e33 moved by 0.2% at most, and the shears' e by under 2%, but the one k-point splits tetragonal HfO2's two equal principal values by up to 6%.", "In 16 polar cells VASP, along our DFT code's patterns of shifts, differed on average by 2.9% in the ions' part of ε33, 3.7% in e33 and 0.6% in C33.", "In 3 doped hafnias, the standard deviation between two or three quasi-random arrangements was 0 to 2% in the monoclinic phase's mean static permittivity, 1 to 5% in the polar one's, 18 to 39% in the tetragonal one's and 7 to 43% in e33.", "In 5 doped zirconias, the standard deviation between two or three quasi-random arrangements was 0 to 1% in the monoclinic phase's mean static permittivity, 1 to 10% in the polar one's, 2 to 7% in the tetragonal one's and 3 to 32% in e33."], "doubts": ["Some of these results are doubtful; see the notes after them."], "phases": {"polar orthorhombic (Pca2₁)": {"mean_static_permittivity": {"r²SCAN+rVV10": 23.8, "r²SCAN": 24.5, "PBEsol": 24.8, "LDA": 23.8}, "static_permittivity_normal_to_the_film": {"r²SCAN+rVV10": 28.9, "r²SCAN": 29.8, "PBEsol": 29.5, "LDA": 28.5}, "static_permittivity_11_22_33": {"r²SCAN+rVV10": [18.9, 23.5, 28.9], "r²SCAN": [19.3, 24.2, 29.8], "PBEsol": [20.0, 25.1, 29.5], "LDA": [18.9, 23.9, 28.5]}, "mean_optical_permittivity": {"r²SCAN+rVV10": 5.03, "r²SCAN": 5.01, "PBEsol": 5.49, "LDA": 5.47}, "e33_C_per_m2": {"r²SCAN+rVV10": -0.92, "r²SCAN": -0.73, "PBEsol": -0.83, "LDA": -1.16}, "e31_C_per_m2": {"r²SCAN+rVV10": -1.17, "r²SCAN": -1.32, "PBEsol": -1.02, "LDA": -0.76}, "e32_C_per_m2": {"r²SCAN+rVV10": -2.57, "r²SCAN": -2.46, "PBEsol": -2.41, "LDA": -2.5}, "e15_C_per_m2": {"r²SCAN+rVV10": -0.07, "r²SCAN": -0.11, "PBEsol": -0.05, "LDA": 0.01}, "e24_C_per_m2": {"r²SCAN+rVV10": 0.95, "r²SCAN": 0.97, "PBEsol": 0.99, "LDA": 1.04}, "d33f_pm_per_V": {"r²SCAN+rVV10": -2.2, "r²SCAN": -1.72, "PBEsol": -2.05, "LDA": -2.75}, "C11_C22_C33_GPa": {"r²SCAN+rVV10": [435, 380, 421], "r²SCAN": [418, 384, 422], "PBEsol": [423, 369, 408], "LDA": [455, 386, 429]}, "C23_C13_C12_GPa": {"r²SCAN+rVV10": [156, 135, 199], "r²SCAN": [157, 128, 190], "PBEsol": [154, 135, 197], "LDA": [161, 151, 218]}, "C44_C55_C66_GPa": {"r²SCAN+rVV10": [89, 93, 141], "r²SCAN": [87, 87, 136], "PBEsol": [82, 87, 135], "LDA": [85, 94, 144]}, "gap_eV": {"r²SCAN+rVV10": 4.2, "r²SCAN": 4.21, "PBEsol": 3.56, "LDA": 3.58, "HSE06": 5.34}, "lattice_constants_A": {"r²SCAN+rVV10": [5.137, 4.891, 5.169], "r²SCAN": [5.159, 4.901, 5.179], "PBEsol": [5.121, 4.882, 5.162], "LDA": [5.071, 4.848, 5.127]}, "what_explains_them_in_r²SCAN+rVV10": {"angles_deg": [90.8, 90.0, 90.0], "volume_per_cation_site_A3": 32.46, "density_g_per_cm3": 6.244, "by_element": {"Ge": {"coordination": 5.7, "bond_A": 1.916, "bader_charge_e": 2.53, "mean_born_charge_e": 4.49, "shift_against_O_pm_per_MV_per_cm": 0.43, "shift_against_O_pm_per_percent_of_strain": -0.8}, "Zr": {"coordination": 6.7, "bond_A": 2.119, "bader_charge_e": 2.68, "mean_born_charge_e": 5.36, "shift_against_O_pm_per_MV_per_cm": 1.01, "shift_against_O_pm_per_percent_of_strain": -0.82}, "O": {"coordination": 3.3, "bond_A": 2.1, "bader_charge_e": -1.34, "mean_born_charge_e": -2.65}}, "mean_stress_in_the_plane_GPa": -13.7, "anions'_mean_polar_shift_A": 0.273, "effective_polar_frequency_per_cm": 320, "ions'_part_of_the_permittivity_33": {"linear": 23.9, "between fields of ±1 MV/cm": 23.9}, "with_the_ions_clamped": {"e33_C_per_m2": 0.67, "C33_GPa": 456}, "ions'_part_of_e33_C_per_m2": {"linear": -1.59, "between strains of ±0.5%": -1.6}}}, "tetragonal (P4₂/nmc)": {"orientation": "It has its fourfold axis along the film's normal.", "mean_static_permittivity": {"r²SCAN+rVV10": 34.7, "r²SCAN": 30.3, "PBEsol": 37.0, "LDA": 33.9}, "static_permittivity_normal_to_the_film": {"r²SCAN+rVV10": 18.0, "r²SCAN": 18.9, "PBEsol": 19.3, "LDA": 19.5}, "static_permittivity's_principal_values": {"r²SCAN+rVV10": [18.0, 38.7, 47.4], "r²SCAN": [18.8, 34.0, 38.1], "PBEsol": [19.2, 41.0, 50.6], "LDA": [19.5, 36.9, 45.3]}, "mean_optical_permittivity": {"r²SCAN+rVV10": 5.0, "r²SCAN": 4.95, "PBEsol": 5.47, "LDA": 5.48}, "gap_eV": {"r²SCAN+rVV10": 4.7, "r²SCAN": 4.67, "PBEsol": 4.14, "LDA": 4.1, "HSE06": 5.83}, "lattice_constants_A": {"r²SCAN+rVV10": [5.137, 4.891, 5.269], "r²SCAN": [5.159, 4.901, 5.308], "PBEsol": [5.121, 4.882, 5.25], "LDA": [5.071, 4.848, 5.179]}, "share_of_Hf_and_Zr_with_eight_bonds_of_those_that_vacancies_allow": {"r²SCAN+rVV10": 0.8, "r²SCAN": 0.6, "PBEsol": 0.8, "LDA": 0.93}, "what_explains_them_in_r²SCAN+rVV10": {"angles_deg": [88.6, 89.4, 90.0], "volume_per_cation_site_A3": 33.08, "density_g_per_cm3": 6.126, "by_element": {"Ge": {"coordination": 4.0, "bond_A": 1.782, "bader_charge_e": 2.51, "mean_born_charge_e": 4.0, "shift_against_O_pm_per_MV_per_cm": 0.37}, "Zr": {"coordination": 6.4, "bond_A": 2.128, "bader_charge_e": 2.69, "mean_born_charge_e": 5.4, "shift_against_O_pm_per_MV_per_cm": 0.51}, "O": {"coordination": 3.0, "bond_A": 2.092, "bader_charge_e": -1.34, "mean_born_charge_e": -2.66}}, "mean_stress_in_the_plane_GPa": -6.6, "anions'_mean_tetragonal_shift_along_a_b_c_A": [0.0, 0.05, 0.31], "effective_polar_frequency_per_cm": 251, "ions'_part_of_the_permittivity_33": {"linear": 13.2, "between fields of ±1 MV/cm": 13.3}}}, "monoclinic (P2₁/c)": {"orientation": "It has its long axis (when stress-free) along the film's normal and its twofold axis in the film's plane.", "mean_static_permittivity": {"r²SCAN+rVV10": 18.9, "r²SCAN": 19.3, "PBEsol": 19.6, "LDA": 18.6}, "static_permittivity_normal_to_the_film": {"r²SCAN+rVV10": 15.9, "r²SCAN": 16.2, "PBEsol": 16.5, "LDA": 15.7}, "static_permittivity's_principal_values": {"r²SCAN+rVV10": [15.7, 19.9, 21.1], "r²SCAN": [16.0, 20.5, 21.4], "PBEsol": [16.4, 20.6, 21.9], "LDA": [15.6, 19.4, 20.8]}, "mean_optical_permittivity": {"r²SCAN+rVV10": 4.87, "r²SCAN": 4.84, "PBEsol": 5.31, "LDA": 5.3}, "gap_eV": {"r²SCAN+rVV10": 3.91, "r²SCAN": 3.96, "PBEsol": 3.33, "LDA": 3.31, "HSE06": 5.01}, "lattice_constants_A": {"r²SCAN+rVV10": [5.137, 4.891, 5.421], "r²SCAN": [5.159, 4.901, 5.441], "PBEsol": [5.121, 4.882, 5.417], "LDA": [5.071, 4.848, 5.369]}, "what_explains_them_in_r²SCAN+rVV10": {"angles_deg": [97.2, 90.0, 90.0], "volume_per_cation_site_A3": 33.78, "density_g_per_cm3": 6.0, "by_element": {"Ge": {"coordination": 5.7, "bond_A": 1.911, "bader_charge_e": 2.54, "mean_born_charge_e": 4.5, "shift_against_O_pm_per_MV_per_cm": 0.47}, "Zr": {"coordination": 6.4, "bond_A": 2.112, "bader_charge_e": 2.67, "mean_born_charge_e": 5.3, "shift_against_O_pm_per_MV_per_cm": 0.43}, "O": {"coordination": 3.2, "bond_A": 2.096, "bader_charge_e": -1.33, "mean_born_charge_e": -2.62}}, "mean_stress_in_the_plane_GPa": -10.5, "effective_polar_frequency_per_cm": 365, "ions'_part_of_the_permittivity_33": {"linear": 11.3, "between fields of ±1 MV/cm": 11.3}}}}, "changes": {"from": "ZrO2 with Ge on 6.25% of the cation sites, as a (001) film at 0% biaxial strain", "the polar phase's static permittivity normal to the film": {"r²SCAN+rVV10": -2.2, "r²SCAN": -2.5, "PBEsol": -1.9, "LDA": -0.7, "methods_agree_on_the_sign": "yes"}, "the polar phase's e33, in C/m²": {"r²SCAN+rVV10": 0.96, "r²SCAN": 1.01, "PBEsol": 0.93, "LDA": 0.79, "methods_agree_on_the_sign": "yes"}, "the polar phase's d33 with its plane clamped, in pm/V": {"r²SCAN+rVV10": 2.76, "r²SCAN": 2.89, "PBEsol": 2.76, "LDA": 2.38, "methods_agree_on_the_sign": "yes"}, "the monoclinic phase's static permittivity normal to the film, with its long axis (when stress-free) along the film's normal and its twofold axis in the film's plane": {"r²SCAN+rVV10": -1.0, "r²SCAN": -1.3, "PBEsol": -1.1, "LDA": -0.7, "methods_agree_on_the_sign": "yes"}}, "r²SCAN+rVV10_structure_of_the_polar_phase": {"cell_A": [[10.274, 0.0, 0.0], [0.0, 9.782, 0.0], [0.001, -0.151, 10.337]], "fractional_positions": {"Ge": "0.9665 0.0011 0.9861; 0.7822 0.5037 0.7311", "Zr": "0.9835 0.9898 0.5012; 0.0141 0.7655 0.7549; 0.0189 0.7622 0.2472; 0.9793 0.4882 0.9976; 0.9904 0.4951 0.4964; 0.0100 0.2605 0.7463; 0.0158 0.2532 0.2478; 0.7617 0.9901 0.7506; 0.7689 0.9932 0.2440; 0.7380 0.7520 0.9956; 0.7346 0.7623 0.4969; 0.7690 0.4873 0.2543; 0.7299 0.2631 0.9969; 0.7372 0.2643 0.5062; 0.4891 0.9871 0.0009; 0.4854 0.9920 0.5025; 0.5144 0.7500 0.7479; 0.5188 0.7559 0.2502; 0.4791 0.4864 0.0067; 0.4843 0.4907 0.5047; 0.5131 0.2626 0.7549; 0.5186 0.2597 0.2553; 0.2661 0.9900 0.7573; 0.2704 0.9878 0.2533; 0.2345 0.7601 0.0049; 0.2344 0.7617 0.5040; 0.2613 0.4913 0.7532; 0.2647 0.4869 0.2515; 0.2301 0.2485 0.9986; 0.2358 0.2579 0.5008", "O": "0.8661 0.8600 0.8745; 0.8803 0.8542 0.6237; 0.8684 0.8531 0.3693; 0.9012 0.8672 0.1124; 0.9295 0.5893 0.8092; 0.8141 0.5905 0.5705; 0.9368 0.5884 0.3199; 0.8172 0.5908 0.0771; 0.8475 0.3695 0.8625; 0.8839 0.3665 0.6249; 0.8721 0.3505 0.3752; 0.8813 0.3486 0.1199; 0.9319 0.0944 0.8296; 0.8188 0.0953 0.5788; 0.9365 0.0863 0.3212; 0.8163 0.0845 0.0564; 0.6170 0.8836 0.8711; 0.6311 0.8996 0.6230; 0.6206 0.8994 0.3726; 0.6417 0.8883 0.1219; 0.6882 0.6404 0.8100; 0.5647 0.6660 0.5634; 0.6866 0.6600 0.3189; 0.5667 0.6592 0.0649; 0.5999 0.3814 0.8905; 0.6439 0.4065 0.6458; 0.6221 0.3984 0.3846; 0.6306 0.3975 0.1325; 0.6786 0.1556 0.8218; 0.5663 0.1706 0.5678; 0.6905 0.1636 0.3209; 0.5713 0.1542 0.0800; 0.3656 0.8517 0.8768; 0.3820 0.8543 0.6288; 0.3716 0.8506 0.3779; 0.3925 0.8539 0.1259; 0.4309 0.5864 0.8229; 0.3163 0.5908 0.5739; 0.4365 0.5844 0.3191; 0.3115 0.5878 0.0760; 0.3559 0.3539 0.8772; 0.3828 0.3558 0.6281; 0.3697 0.3535 0.3790; 0.3801 0.3460 0.1280; 0.4336 0.0895 0.8249; 0.3155 0.0880 0.5728; 0.4381 0.0892 0.3245; 0.3174 0.0832 0.0683; 0.1047 0.9063 0.8961; 0.1292 0.9012 0.6337; 0.1209 0.8980 0.3820; 0.1490 0.8790 0.1407; 0.1802 0.6679 0.8201; 0.0651 0.6662 0.5720; 0.1834 0.6573 0.3266; 0.0646 0.6546 0.0677; 0.1087 0.3948 0.8721; 0.1331 0.3980 0.6229; 0.1193 0.3933 0.3730; 0.1291 0.3858 0.1213; 0.1809 0.1635 0.8127; 0.0630 0.1648 0.5661; 0.1866 0.1614 0.3167; 0.0615 0.1363 0.0649"}}, "notes_on_the_results": {"doubts": ["In r²SCAN the tetragonal cell has distorted with the cell's own period, and only 60% of the Hf and Zr that could have eight bonds keep them. That can halve its permittivity. The other methods are in a less distorted form."]}, "run_times": ["one phase's search with PET-MAD, and its r²SCAN+rVV10 relaxations in our DFT code, 3 runs (96 atoms): 198 to 278 s each on 4 vCPUs (AMD EPYC).", "one phase's search with PET-MAD, and its r²SCAN+rVV10 relaxations in our DFT code, 3 runs (96 atoms): 180 to 266 s each on 8 vCPUs (AMD EPYC).", "one phase's r²SCAN+rVV10 relaxations in our DFT code as a clamped film, with starts and steps from PET-MAD, 3 runs (96 atoms): 207 to 393 s each on 8 vCPUs (AMD EPYC).", "r²SCAN+rVV10 relaxations and responses to fields and strains, for 3 phases, in our DFT code (96 atoms): 2,607 s on 16 vCPUs (AMD EPYC).", "the phases relaxed again in r²SCAN, in our DFT code, with steps from PET-MAD (96 atoms): 252 s on 8 vCPUs (AMD EPYC).", "r²SCAN relaxations and responses to fields and strains, for 3 phases, in our DFT code (96 atoms): 1,948 s on 16 vCPUs (AMD EPYC).", "the phases relaxed again in PBEsol, in our DFT code, with steps from PET-MAD (96 atoms): 148 s on 8 vCPUs (AMD EPYC).", "PBEsol relaxations and responses to fields and strains, for 3 phases, in our DFT code (96 atoms): 1,124 s on 16 vCPUs (AMD EPYC).", "the phases relaxed again in LDA, in our DFT code, with steps from PET-MAD (96 atoms): 243 s on 8 vCPUs (Intel Xeon).", "LDA relaxations and responses to fields and strains, for 3 phases, in our DFT code (96 atoms): 917 s on 16 vCPUs (Intel Xeon).", "HSE06 single points in our DFT code, with a search for lower electronic states (96 atoms): 23 s on one H200."]}